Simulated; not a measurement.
{"formula": "BaPO3F", "space_group": "P2_1/c", "property": "band gap under pressure", "method": {"name": "r²SCAN, from cells of slightly less and more volume with the shape and atoms relaxed, at 0 K", "program": "dft", "known_error": "In our tests of r²SCAN on nine mostly stiff crystals without moments, the gap's dE/d ln V was on average 1.0 eV from the measured one and its dE/dP 7 meV per GPa, though a soft crystal's error per GPa can be many times that."}, "notes": ["The remaining notes are on the crystal's structure and ground state.", "The gap in r²SCAN is typically 20 to 30% too narrow, by our tests."], "structure": {"cell": {"a": 9.307, "b": 8.716, "c": 9.178, "beta": 104.63}, "sites": [["Ba", "4e", 0.0263, 0.1768, 0.1905], ["Ba", "4e", 0.4307, 0.6778, 0.7897], ["P", "4e", 0.2221, 0.5715, 0.0321], ["P", "4e", 0.2774, 0.0578, 0.9805], ["O", "4e", 0.114, 0.0932, 0.9164], ["O", "4e", 0.1446, 0.6873, 0.1074], ["O", "4e", 0.164, 0.5666, 0.8624], ["O", "4e", 0.3237, 0.5993, 0.4424], ["O", "4e", 0.3338, 0.1023, 0.1442], ["O", "4e", 0.3895, 0.5723, 0.0853], ["F", "4e", 0.1763, 0.0934, 0.5859], ["F", "4e", 0.3582, 0.1786, 0.8933]], "relaxed_in": "r²SCAN", "starting_structure": "a calculated one from the Materials Project"}, "values": {"gap_slope_with_pressure_meV_per_GPa": 86.9, "gap_slope_with_log_volume_eV": -4.69, "least_direct_gap_slope_with_log_volume_eV": -4.63, "hydrostatic_bulk_modulus_GPa": 54.0}, "ground_state": {"method": "r²SCAN", "program": "dft", "energy_above_hull_meV_per_atom": 0, "band_gap_eV": 6.24, "magnetic_order": "none"}, "notes_on_the_results": {"notes": ["With 2% less and more volume (steps of 0.02 in ln V), and the shape and atoms relaxed, the pressure changes by +1.14 and −1.02 GPa, which is a bulk modulus of 54.0 GPa. Each 1% of volume changes a by 0.38%, b by 0.32% and c by 0.31%, and the angles too.", "The r²SCAN gap changes by +93 meV when squeezed and by −94 meV when stretched, so dE/d ln V is −4.69 eV and dE/dP is 86.9 meV per GPa.", "The least direct gap changes by +92 meV when squeezed and by −93 meV when stretched, so its dE/d ln V is −4.63 eV and its dE/dP is 85.8 meV per GPa."]}, "run_times": {"this_property": ["r²SCAN relaxation in a fixed cell, 7 runs (48 atoms, 60 k-points): from 56 s (4 steps) to 2.1 min (5 steps) on 16 vCPUs (AMD EPYC), summing to 9.1 min.", "r²SCAN single point with band energies, 3 runs (48 atoms, 18 k-points): from 29 s (bands at 24 k-points) to 35 s (bands at 44 k-points) on 16 vCPUs (AMD EPYC), summing to 96 s.", "Together these used 2.8 vCPU-hours."]}}